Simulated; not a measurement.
{"material": "amorphous SiO₂/largely crystalline HfO₂ with an oxide layer of 75% In and 25% Lu", "family": "dipole layers between amorphous silica and largely crystalline hafnia", "design": {"dopant": "In", "codopant": "Lu", "share": 25}, "added_cations_1e14_per_cm2": {"In": 5.44, "Lu": 1.81}, "method": "Learned potentials made this structure. NEP89 quenched the two films, and PET-MAD relaxed them, and then, with every mass set to 25 u, melted the middle of the stack at 5000 K, held it at 3200 K for 4.5 ps, cooled it to 1400 K in 9 ps and then to 100 K, and relaxed it. r²SCAN at 500 eV (PAW, Γ point, dipole correction) then relaxed it for up to 12 steps, towards 0.12 eV/Å. Atoms tagged 0 stayed where the potentials put them, and those tagged 2 moved as one body. The undoped stacks' and crystalline oxides' values were calculated beforehand in the DFT code, with the same PAW files. A threshold shift is the vacuum step of a blank, which is the same stack with a layer of HfO₂, less this stack's.", "check_against_measurements": "This method missed its check: for six elements, differences between mean shifts were 0.32 V off, where 0.25 was allowed and predicting no change gives 0.44. That supports a large change's direction, and not its size. The other quantities are unchecked. No measured shift was compared for In. No measured shift was compared for Lu.", "limits": "There is no silicon channel, gate metal or fixed charge, and the layer was put at the interface by hand. The potentials have no explicit long-range electrostatics. PET-MAD's energies favour large dipoles more than r²SCAN's do, so it probably exaggerates differences between layers. The slab's free faces can set its gap. The melt's height is fixed by an assumed volume for each oxide, which the added thickness mostly repeats.", "note": "This is one small glass. Its step scatters from glass to glass by 0.6 to 1.2 V, depending on the layer, so only the mean of many is a prediction. A state's shares are as the DFT code divides it among the atoms, and another division would give other shares.", "zero_of_the_shifts": "The blank only adds HfO₂ to HfO₂, which should shift nothing, yet its vacuum step lies 0.26 ± 0.05 V from that of the stack with no layer, for an unknown cause. So the zero of these shifts is unsure by about that much, and those from the blank were mostly more negative than the measured ones. This layer's mean shift is negative from the blank and positive from the stack with no layer, so the calculation doesn't show which way it moves a threshold.", "threshold_shift_of_all_cells_V": {"mean": -0.205, "standard_error": 0.072, "cells": 127, "mean_from_the_stack_with_no_layer": 0.057}, "r2SCAN": {"vacuum_step_hafnia_less_silica_eV": 0.229, "slab_gap_eV": 2.931, "highest_filled_state_shares": {"Si": 0.0, "O": 0.96, "Hf": 0.04, "In": 0.0, "Lu": 0.0}, "lowest_empty_state_shares": {"Si": 0.03, "O": 0.58, "Hf": 0.05, "In": 0.32, "Lu": 0.02}, "threshold_shift_V": -2.251, "largest_force_left_eV_per_angstrom": 0.108, "dopants": {"In": {"effective_coordination_number": 4.48, "oxygen_bond_angstrom": 2.108, "share_of_its_oxygens_on_Si": 0.33, "share_of_its_oxygens_on_Hf": 0.62}, "Lu": {"effective_coordination_number": 4.0, "oxygen_bond_angstrom": 2.118, "share_of_its_oxygens_on_Si": 0.62, "share_of_its_oxygens_on_Hf": 0.12}}, "Si_O_Si_bridges": 41, "oxygens_on_one_Si": 14, "O_O_bonds": 0}, "structure_from_the_learned_potentials": {"cell_angstrom": [10.5, 10.5, 29.0], "elements": "Si O O Si O O Si O O O O O O O O O O O Si Si O Si O O O O Si Si O O Si O O Si Si O Si O Si Si O O O O Si Si O O O O O O O Si Si O O O Si Si Si O O Si O O O Si O O O Si O Hf Hf O Hf O O O Hf O O Hf O O O O O O Hf Hf Hf O O O O Hf O Hf Hf O O Hf Hf O O Hf O Hf Hf O Hf O Hf O Hf O O O O O Hf O O Hf O O O Hf O O O O O O O O O O O Hf O Hf In O O In O Lu O O In In In O O O Lu In O O O O", "tags": "11011001011100100110111101100100010001010000011110010010001101101000101011122212211221222112121122221112122112222112111122112212112121122122111211111111111111111111", "positions_angstrom": [[2.079, 0.797, 14.057], [3.23, 6.988, 9.626], [6.627, 9.704, 5.435], [6.873, 0.028, 11.739], [8.806, 5.794, 14.539], [6.718, 4.893, 7.629], [4.509, 2.993, 8.342], [5.906, 2.871, 9.147], [7.6, 8.615, 7.727], [1.364, 8.861, 10.34], [5.171, 6.067, 11.331], [7.659, 6.572, 12.155], [5.556, 5.339, 5.292], [1.045, 4.351, 5.952], [3.884, 9.635, 9.861], [8.348, 3.036, 8.292], [1.243, 9.675, 5.566], [7.207, 4.851, 10.174], [2.984, 8.383, 10.39], [0.204, 8.68, 6.342], [2.085, 0.19, 15.534], [5.089, 1.7, 13.411], [1.148, 0.013, 13.026], [0.034, 6.683, 9.738], [4.457, 6.346, 7.411], [5.841, 1.298, 11.997], [4.166, 6.606, 12.478], [7.862, 9.688, 6.512], [9.864, 2.401, 6.255], [9.707, 4.196, 10.203], [4.021, 10.445, 8.452], [7.293, 3.114, 5.844], [2.915, 6.08, 5.319], [0.132, 5.417, 10.797], [3.371, 5.82, 8.474], [4.822, 3.277, 6.763], [7.117, 3.914, 8.873], [6.951, 10.068, 10.15], [1.555, 5.878, 6.208], [6.752, 6.218, 10.914], [3.652, 4.265, 8.892], [3.831, 10.454, 5.331], [1.917, 5.953, 7.789], [3.85, 1.557, 8.541], [6.113, 4.17, 6.29], [0.549, 3.263, 9.867], [6.895, 7.435, 9.831], [10.4, 5.935, 12.289], [3.72, 0.647, 13.455], [1.891, 1.73, 6.184], [5.171, 9.845, 7.47], [1.486, 4.477, 10.573], [8.015, 0.734, 7.0], [0.844, 2.901, 6.689], [10.332, 5.96, 13.933], [9.223, 9.119, 5.834], [2.683, 10.059, 7.616], [0.941, 3.118, 8.302], [0.128, 8.244, 9.406], [7.622, 8.778, 9.379], [2.395, 0.167, 6.129], [3.435, 8.065, 11.933], [4.472, 3.135, 13.67], [8.362, 2.306, 6.821], [8.39, 0.376, 12.277], [4.749, 7.971, 5.412], [0.517, 7.113, 5.951], [4.431, 6.442, 5.797], [9.234, 8.957, 9.953], [0.293, 8.938, 7.949], [4.386, 9.224, 15.797], [5.069, 9.499, 5.871], [9.669, 1.998, 14.906], [2.787, 4.104, 14.317], [1.034, 2.091, 19.441], [3.742, 9.039, 21.889], [4.86, 7.291, 22.178], [6.224, 0.288, 23.65], [0.903, 5.627, 17.75], [3.741, 5.545, 21.889], [4.857, 0.29, 22.175], [0.722, 4.703, 14.494], [2.555, 0.711, 19.098], [7.523, 9.034, 23.278], [3.742, 2.042, 21.887], [10.334, 7.223, 19.936], [8.992, 5.537, 21.889], [6.269, 2.034, 21.691], [8.667, 0.284, 23.7], [6.405, 7.828, 17.974], [0.269, 3.128, 15.977], [2.274, 9.038, 23.282], [9.792, 5.473, 18.874], [3.418, 3.792, 23.701], [10.252, 3.793, 19.908], [4.828, 5.568, 17.879], [8.667, 3.782, 23.699], [4.857, 3.793, 22.175], [8.672, 7.286, 23.706], [7.52, 2.033, 23.276], [5.824, 9.029, 19.538], [7.745, 5.342, 18.604], [5.037, 3.85, 20.068], [2.272, 2.04, 23.277], [2.823, 5.122, 18.002], [0.976, 3.79, 23.651], [8.994, 9.034, 21.889], [7.837, 5.302, 16.351], [7.938, 0.55, 16.822], [10.111, 7.286, 22.181], [10.107, 3.785, 22.176], [1.023, 9.029, 21.698], [7.522, 5.535, 23.278], [10.083, 0.673, 19.94], [3.022, 10.286, 17.287], [3.424, 7.292, 23.708], [1.556, 8.195, 19.662], [6.476, 6.73, 15.74], [2.548, 3.923, 16.26], [9.298, 7.08, 17.201], [6.27, 9.032, 21.694], [6.23, 7.286, 23.652], [4.425, 2.028, 19.272], [2.705, 3.346, 19.069], [6.226, 3.789, 23.65], [2.272, 5.541, 23.281], [0.465, 7.346, 14.451], [1.019, 2.034, 21.693], [4.35, 1.394, 17.324], [4.808, 7.448, 16.743], [6.27, 5.536, 21.693], [1.379, 8.917, 17.797], [1.02, 5.534, 21.696], [2.606, 6.663, 19.422], [8.175, 8.97, 15.024], [3.418, 0.292, 23.7], [8.991, 2.033, 21.886], [6.522, 2.138, 18.702], [0.98, 7.285, 23.657], [0.976, 0.29, 23.651], [0.49, 2.011, 17.576], [5.989, 5.502, 19.512], [5.217, 7.224, 20.162], [10.108, 0.284, 22.176], [8.289, 1.082, 18.978], [2.953, 6.692, 16.461], [7.692, 9.619, 19.127], [4.541, 9.236, 13.776], [4.984, 0.288, 20.1], [10.376, 0.141, 11.46], [0.475, 1.817, 10.529], [6.732, 3.801, 15.996], [6.27, 1.951, 16.619], [0.863, 7.344, 16.441], [8.086, 8.79, 17.151], [6.327, 9.33, 12.702], [3.074, 5.587, 12.994], [9.453, 4.242, 16.977], [8.268, 0.546, 14.615], [7.316, 7.432, 13.933], [4.116, 8.892, 18.271], [1.804, 2.386, 14.078], [4.994, 7.216, 13.733], [6.133, 1.187, 14.562]]}, "structure_after_r2SCAN": {"cell_angstrom": [10.5, 10.5, 29.0], "elements": "Si O O Si O O Si O O O O O O O O O O O Si Si O Si O O O O Si Si O O Si O O Si Si O Si O Si Si O O O O Si Si O O O O O O O Si Si O O O Si Si Si O O Si O O O Si O O O Si O Hf Hf O Hf O O O Hf O O Hf O O O O O O Hf Hf Hf O O O O Hf O Hf Hf O O Hf Hf O O Hf O Hf Hf O Hf O Hf O Hf O O O O O Hf O O Hf O O O Hf O O O O O O O O O O O Hf O Hf In O O In O Lu O O In In In O O O Lu In O O O O", "tags": "11011001011100100110111101100100010001010000011110010010001101101000101011122212211221222112121122221112122112222112111122112212112121122122111211111111111111111111", "positions_angstrom": [[2.429, 0.738, 13.952], [3.26, 6.975, 9.625], [6.627, 9.704, 5.435], [7.115, 0.028, 11.672], [9.136, 5.692, 14.442], [6.718, 4.893, 7.629], [4.509, 2.993, 8.342], [5.901, 2.886, 9.149], [7.6, 8.615, 7.727], [1.416, 8.807, 10.33], [5.302, 6.057, 11.276], [7.872, 6.513, 12.057], [5.556, 5.339, 5.292], [1.045, 4.351, 5.952], [3.904, 9.63, 9.85], [8.348, 3.036, 8.292], [1.243, 9.675, 5.566], [7.31, 4.834, 10.148], [3.053, 8.36, 10.413], [0.204, 8.68, 6.342], [2.484, 0.073, 15.4], [5.401, 1.686, 13.337], [1.501, -0.032, 12.905], [0.073, 6.629, 9.676], [4.457, 6.346, 7.411], [6.142, 1.332, 11.91], [4.334, 6.601, 12.452], [7.862, 9.688, 6.512], [9.864, 2.401, 6.255], [9.81, 4.133, 10.286], [4.021, 10.445, 8.452], [7.293, 3.114, 5.844], [2.915, 6.08, 5.319], [0.242, 5.397, 10.769], [3.371, 5.82, 8.474], [4.822, 3.277, 6.763], [7.117, 3.914, 8.873], [7.072, 10.097, 10.075], [1.555, 5.878, 6.208], [6.874, 6.204, 10.881], [3.652, 4.265, 8.892], [3.831, 10.454, 5.331], [1.917, 5.953, 7.789], [3.85, 1.557, 8.541], [6.113, 4.17, 6.29], [0.661, 3.247, 9.887], [6.966, 7.427, 9.809], [10.646, 5.972, 12.241], [4.048, 0.628, 13.338], [1.891, 1.73, 6.184], [5.171, 9.845, 7.47], [1.603, 4.489, 10.503], [8.015, 0.734, 7.0], [0.844, 2.901, 6.689], [10.664, 5.88, 13.882], [9.223, 9.119, 5.834], [2.683, 10.059, 7.616], [0.941, 3.118, 8.302], [0.173, 8.195, 9.394], [7.693, 8.766, 9.368], [2.395, 0.167, 6.129], [3.572, 8.046, 11.922], [4.803, 3.129, 13.597], [8.362, 2.306, 6.821], [8.646, 0.327, 12.178], [4.749, 7.971, 5.412], [0.517, 7.113, 5.951], [4.431, 6.442, 5.797], [9.291, 8.895, 9.945], [0.293, 8.938, 7.949], [4.732, 9.069, 15.731], [5.069, 9.499, 5.871], [10.06, 1.791, 14.758], [3.111, 4.057, 14.278], [1.422, 1.871, 19.301], [4.191, 8.802, 21.734], [5.309, 7.053, 22.023], [6.674, 0.05, 23.495], [1.302, 5.395, 17.648], [4.19, 5.307, 21.734], [5.306, 0.052, 22.02], [1.036, 4.596, 14.4], [2.948, 0.484, 18.993], [7.972, 8.796, 23.123], [4.191, 1.804, 21.732], [10.797, 7.021, 19.791], [9.442, 5.299, 21.734], [6.718, 1.796, 21.536], [9.116, 0.046, 23.545], [6.803, 7.686, 17.775], [0.648, 2.934, 15.852], [2.724, 8.8, 23.127], [10.2, 5.276, 18.775], [3.867, 3.554, 23.546], [10.649, 3.561, 19.759], [5.215, 5.381, 17.761], [9.116, 3.545, 23.544], [5.306, 3.555, 22.02], [9.121, 7.048, 23.551], [7.969, 1.795, 23.121], [6.237, 8.807, 19.393], [8.155, 5.175, 18.485], [5.419, 3.633, 19.924], [2.721, 1.802, 23.122], [3.222, 4.893, 17.922], [1.425, 3.553, 23.496], [9.443, 8.796, 21.734], [8.215, 5.148, 16.27], [8.305, 0.407, 16.71], [10.56, 7.048, 22.026], [10.556, 3.547, 22.021], [1.472, 8.791, 21.543], [7.971, 5.297, 23.123], [10.497, 0.428, 19.791], [3.411, 10.094, 17.162], [3.873, 7.055, 23.553], [2.011, 8.036, 19.529], [6.783, 6.5, 15.59], [2.87, 3.707, 16.189], [9.694, 6.885, 17.087], [6.72, 8.794, 21.539], [6.679, 7.048, 23.497], [4.81, 1.8, 19.188], [3.092, 3.122, 18.961], [6.675, 3.551, 23.495], [2.721, 5.303, 23.126], [0.824, 7.248, 14.399], [1.468, 1.796, 21.538], [4.743, 1.195, 17.234], [5.163, 7.244, 16.62], [6.719, 5.298, 21.538], [1.777, 8.733, 17.656], [1.469, 5.296, 21.541], [3.024, 6.483, 19.263], [8.508, 8.828, 14.911], [3.867, 0.054, 23.545], [9.441, 1.795, 21.731], [6.928, 1.981, 18.61], [1.43, 7.047, 23.502], [1.425, 0.052, 23.496], [0.851, 1.803, 17.441], [6.397, 5.258, 19.387], [5.665, 6.991, 19.998], [10.557, 0.047, 22.021], [8.676, 0.903, 18.894], [3.336, 6.417, 16.275], [8.107, 9.431, 19.0], [4.854, 9.224, 13.731], [5.409, 0.054, 19.95], [10.642, 0.083, 11.423], [0.7, 1.795, 10.522], [7.132, 3.636, 15.889], [6.64, 1.807, 16.546], [1.271, 7.123, 16.371], [8.525, 8.628, 17.042], [6.585, 9.311, 12.601], [3.269, 5.552, 12.942], [9.837, 4.071, 16.826], [8.577, 0.414, 14.53], [7.618, 7.294, 13.868], [4.48, 8.672, 18.171], [2.147, 2.323, 14.002], [5.232, 7.189, 13.658], [6.434, 1.106, 14.464]]}, "run_times": ["melt and quench of 2 cells with the learned potential PET-MAD, 64 runs (164 atoms): 2,206 to 5,253 s each on 4 vCPUs (AMD EPYC, Intel Xeon).", "r²SCAN relaxation, 128 runs (164 atoms): 121 to 874 s each on 16 vCPUs (AMD EPYC, Intel Xeon).", "HSE06 single point, 4 runs (164 atoms): 380 to 559 s each on 16 vCPUs (AMD EPYC)."]}